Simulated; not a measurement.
{"formula": "Ce3Ag4Ge4", "space_group": "Immm", "property": "a calculation that gave no result", "of": {"calculation": "small strains"}, "method": {"name": "small strains, for the crystal as relaxed in r²SCAN", "program": "The DFT code for the ground state"}, "notes": ["The remaining notes are on the crystal's structure and ground state.", "r²SCAN leaves the 4f electron of trivalent Ce at the Fermi level, which can make an insulator a metal. A partly filled 4f shell has several states in r²SCAN, and a calculation can end in one that is up to 0.1 eV per atom above the lowest.", "r²SCAN can give a metal moments that are too large, or that the real one lacks, and can choose the wrong order."], "caution": "The crystal's structure or ground state is in some doubt; see the notes after the results.", "structure": {"cell": {"a": 4.482, "b": 7.152, "c": 14.836}, "sites": [["Ce", "2a", 0, 0, 0], ["Ce", "4j", 0.5, 0, 0.3698], ["Ag", "8l", 0, 0.3065, 0.3332], ["Ge", "4h", 0, 0.1785, 0.5], ["Ge", "4i", 0, 0, 0.2166]], "relaxed_in": "r²SCAN", "starting_structure": "a calculated one from the Materials Project"}, "ground_state": {"method": "r²SCAN", "program": "dft", "energy_above_hull_meV_per_atom": 0, "magnetic_order": "antiferromagnetic", "kind_of_order_is_decided_in_this_method": false}, "notes_on_the_results": {"notes": ["A strained cell's electrons did not reach self-consistency.", "The remaining notes are on the crystal's structure and ground state.", "One compound that might be among its lowest competing phases, Ce₁₁Ag₁₂Ge₁₆ (structure by analogy, space group Immm, with 39 atoms in its primitive cell), went uncalculated, so the energy above the hull may be too low.", "The magnetic order is undecided, since the lowest states are too close to rank with confidence."]}, "run_times": {"this_calculation": ["r²SCAN relaxation in a fixed cell for the elastic constants, with its SCF unconverged, 4 runs (22 atoms, 6×6×6 k-mesh, spin-polarised): 11 to 22 min each on 16 vCPUs (AMD EPYC), summing to 68 min."]}}